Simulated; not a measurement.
{"material": "amorphous Hf₀.₆Ta₀.₄O₂.₂ on GaN", "family": "amorphous insulators on GaN and silicon carbide", "design": {"channel": "GaN", "host": "Hf", "guest": "Ta", "share": 0.4, "nitrogen": 0}, "what": "one cell of amorphous Hf₀.₆Ta₀.₄O₂.₂", "formula": "Hf18Ta12O66", "method": "Quenched from the melt with the learned potential PET-MAD, which also gave the vibrations, and relaxed with its cell in r²SCAN (our DFT code). The gap with vibrations is from one snapshot, so its difference from the gap at rest is noisy. A gap is at Γ. It passes over one filled level for every 20 anions, and up to as many empty ones that are spread over fewer than ten atoms. The optical permittivity is from r²SCAN in VASP.", "check_against_measurements": {"summary": "Barriers for holes were compared with 18 photoemission values from three groups, mostly of simple oxides on GaN. A change of insulator within one group's values was 0.63 eV off, against 1.03 eV for predicting no change, but among the metal oxides alone it was hardly better than predicting no change. Barriers for electrons failed the same check (1.6 eV off, no better than no change), and oxynitrides, the interface's own dipole and the other properties are unchecked.", "properties": {"barrier for holes": {"bar": "missed, with an error in a change of 0.63 eV, where 0.5 was allowed and predicting no change gives 1.03", "least_change_taken_as_resolved": "0.65 eV"}}, "failed": {"barrier for electrons": "an error in a change of 1.63 eV, against a bar of 0.50 and 1.60 for predicting no change"}}, "known_limit": "Against 12 measured cases on GaN and SiC, ten of this method's conduction edges were within about 0.8 eV, as often high as low. MgO's was about 3 eV too low, and that of an oxide of Al and Ti 1.5 eV too high. So a change in the barrier for electrons between insulators was no better than predicting none.", "caveats": ["By our own rule, a cell is partly crystallised if its cations' strongest Bragg peak is over half a perfect crystal's. Glassy ones have 0.15 to 0.4 of it, and some lie between.", "The hybrid's gaps of these glasses can miss those of real films by about 2 eV either way. Silica's is 9.9 eV against a measured 8.9 (Afanas'ev and Stesmans, 2000), and MgO's barriers on GaN are 2.3 eV for holes and 0.1 for electrons, against a measured 1.2 and 2.8 (Supardan and colleagues, 2019)."], "quench_ps": 14.4, "partly_crystallised": false, "density_g_cm3": 8.283, "optical_permittivity_zz": 4.129, "gap_ev": {"r2scan": 3.963, "hse06": 5.04, "dielectric_dependent_pbe0": 5.735, "dielectric_dependent_pbe0_with_vibrations": 5.715}, "cations": {"Hf": {"anions_around": 6.611, "median_bond_angstrom": 2.119}, "Ta": {"anions_around": 6.167, "median_bond_angstrom": 1.997}}, "largest_force_left_ev_angstrom": 0.049, "structure_from_learned_potential": {"lattice_angstrom": [[10.89, 0.0, 0.0], [0.0, 10.89, 0.0], [0.0, 0.0, 10.89]], "sites_fractional": [["O", 0.182, 0.5544, 0.0794], ["Hf", 0.2595, 0.2985, 0.346], ["O", 0.2609, 0.1533, 0.7313], ["O", 0.5052, 0.1507, 0.7647], ["Hf", 0.6154, 0.0505, 0.0753], ["O", 0.0399, 0.7402, 0.1745], ["O", 0.0865, 0.798, 0.6833], ["Ta", 0.352, 0.6266, 0.3598], ["O", 0.8584, 0.6948, 0.9659], ["O", 0.1111, 0.7282, 0.949], ["O", 0.0361, 0.4299, 0.6477], ["O", 0.7876, 0.3684, 0.7286], ["O", 0.0784, 0.324, 0.3063], ["O", 0.2688, 0.2722, 0.1462], ["Hf", 0.9222, 0.6724, 0.3326], ["Hf", 0.398, 0.2339, 0.6176], ["O", 0.5695, 0.3253, 0.6316], ["O", 0.3418, 0.3922, 0.6854], ["Ta", 0.7322, 0.8105, 0.959], ["O", 0.595, 0.7141, 0.0207], ["O", 0.1943, 0.9598, 0.1615], ["O", 0.8971, 0.991, 0.4249], ["Ta", 0.8672, 0.4255, 0.5742], ["Hf", 0.999, 0.6021, 0.0398], ["Hf", 0.0694, 0.6164, 0.5936], ["O", 0.4349, 0.1224, 0.9997], ["O", 0.5958, 0.9491, 0.9112], ["O", 0.7231, 0.8054, 0.7839], ["O", 0.3274, 0.7821, 0.4154], ["O", 0.6982, 0.5092, 0.043], ["O", 0.0405, 0.7531, 0.4485], ["O", 0.7115, 0.5238, 0.5339], ["Ta", 0.3917, 0.8949, 0.5379], ["Hf", 0.6241, 0.9653, 0.7226], ["O", 0.7576, 0.3105, 0.4755], ["Ta", 0.6352, 0.6117, 0.18], ["O", 0.4531, 0.2835, 0.4222], ["O", 0.3003, 0.7153, 0.1933], ["Ta", 0.6508, 0.2726, 0.7796], ["O", 0.2897, 0.877, 0.9425], ["O", 0.5733, 0.5987, 0.7231], ["O", 0.2453, 0.3653, 0.9354], ["O", 0.3408, 0.7533, 0.6463], ["O", 0.2251, 0.9567, 0.5314], ["Ta", 0.9593, 0.3454, 0.1827], ["O", 0.8854, 0.6135, 0.6598], ["O", 0.4302, 0.9399, 0.7186], ["O", 0.4677, 0.4899, 0.0748], ["Ta", 0.1936, 0.7996, 0.0978], ["Hf", 0.7164, 0.687, 0.6242], ["Ta", 0.1102, 0.2526, 0.9623], ["O", 0.0247, 0.2356, 0.8227], ["O", 0.2265, 0.2539, 0.5176], ["O", 0.4534, 0.9922, 0.1752], ["O", 0.5099, 0.6678, 0.2807], ["Hf", 0.3572, 0.0504, 0.8483], ["Ta", 0.5157, 0.0896, 0.345], ["O", 0.6813, 0.199, 0.9734], ["Hf", 0.369, 0.563, 0.6514], ["O", 0.7361, 0.1263, 0.7203], ["Hf", 0.0513, 0.9192, 0.5442], ["Hf", 0.2328, 0.7528, 0.8027], ["O", 0.4333, 0.0722, 0.5197], ["O", 0.5549, 0.2079, 0.199], ["Ta", 0.3138, 0.087, 0.1314], ["Hf", 0.0952, 0.2435, 0.6495], ["O", 0.2357, 0.5699, 0.4933], ["Hf", 0.7063, 0.908, 0.4234], ["Hf", 0.5993, 0.4022, 0.448], ["Hf", 0.8304, 0.1229, 0.543], ["O", 0.7835, 0.7398, 0.4486], ["O", 0.1902, 0.5888, 0.7309], ["O", 0.7977, 0.2992, 0.184], ["O", 0.0043, 0.4099, 0.0163], ["Hf", 0.64, 0.3377, 0.0917], ["O", 0.9368, 0.527, 0.203], ["O", 0.4652, 0.5464, 0.4803], ["Ta", 0.3022, 0.4407, 0.083], ["O", 0.2097, 0.1069, 0.9718], ["O", 0.5102, 0.9154, 0.3902], ["O", 0.7666, 0.7078, 0.2201], ["O", 0.3103, 0.4655, 0.2712], ["Hf", 0.542, 0.5666, 0.9004], ["O", 0.9501, 0.5293, 0.4461], ["O", 0.7766, 0.941, 0.0537], ["O", 0.7712, 0.9429, 0.6005], ["O", 0.5683, 0.382, 0.8939], ["O", 0.0173, 0.1995, 0.0996], ["O", 0.006, 0.0746, 0.6324], ["O", 0.5827, 0.8298, 0.579], ["O", 0.3757, 0.6213, 0.86], ["O", 0.6649, 0.0068, 0.2562], ["O", 0.632, 0.4564, 0.2684], ["O", 0.9538, 0.2659, 0.5319], ["O", 0.6568, 0.0989, 0.46], ["O", 0.3252, 0.1254, 0.3064]]}, "structure_after_r2scan": {"lattice_angstrom": [[10.755, 0.189, 0.056], [0.189, 11.026, 0.417], [0.056, 0.417, 10.907]], "sites_fractional": [["O", 0.1973, 0.5891, 0.061], ["Hf", 0.2572, 0.2957, 0.3389], ["O", 0.267, 0.1429, 0.7307], ["O", 0.5112, 0.1444, 0.763], ["Hf", 0.6141, 0.0439, 0.0788], ["O", 0.027, 0.744, 0.1715], ["O", 0.0806, 0.7949, 0.6791], ["Ta", 0.3429, 0.6308, 0.3632], ["O", 0.8509, 0.6906, 0.9637], ["O", 0.0901, 0.7576, 0.9467], ["O", 0.037, 0.4288, 0.6489], ["O", 0.7867, 0.3632, 0.7307], ["O", 0.0724, 0.3094, 0.3117], ["O", 0.2651, 0.2787, 0.1422], ["Hf", 0.9197, 0.675, 0.3282], ["Hf", 0.4014, 0.2364, 0.6174], ["O", 0.57, 0.325, 0.6318], ["O", 0.3355, 0.388, 0.6875], ["Ta", 0.718, 0.804, 0.9599], ["O", 0.5836, 0.7041, 0.0158], ["O", 0.1927, 0.9611, 0.1552], ["O", 0.8993, 0.0082, 0.4227], ["Ta", 0.8689, 0.4253, 0.5758], ["Hf", 0.0011, 0.6111, 0.0415], ["Hf", 0.0611, 0.6193, 0.5982], ["O", 0.4404, 0.1245, 0.9965], ["O", 0.5967, 0.9529, 0.9084], ["O", 0.7053, 0.7942, 0.7843], ["O", 0.3724, 0.7706, 0.4308], ["O", 0.6969, 0.5015, 0.0334], ["O", 0.0292, 0.7597, 0.4469], ["O", 0.7113, 0.5292, 0.5238], ["Ta", 0.3945, 0.8991, 0.5431], ["Hf", 0.6292, 0.9663, 0.7174], ["O", 0.7626, 0.3151, 0.4802], ["Ta", 0.631, 0.5933, 0.1743], ["O", 0.4603, 0.2828, 0.418], ["O", 0.2732, 0.7241, 0.2191], ["Ta", 0.6531, 0.2642, 0.784], ["O", 0.2897, 0.8685, 0.9416], ["O", 0.5669, 0.5932, 0.7125], ["O", 0.2513, 0.381, 0.9342], ["O", 0.3391, 0.7557, 0.6561], ["O", 0.2246, 0.9472, 0.511], ["Ta", 0.9602, 0.3453, 0.1828], ["O", 0.8766, 0.6106, 0.662], ["O", 0.4358, 0.9357, 0.7208], ["O", 0.471, 0.4763, 0.0728], ["Ta", 0.1852, 0.8074, 0.0934], ["Hf", 0.7095, 0.6842, 0.618], ["Ta", 0.123, 0.2628, 0.9663], ["O", 0.037, 0.2422, 0.8288], ["O", 0.2314, 0.2633, 0.5174], ["O", 0.4514, 0.9687, 0.1601], ["O", 0.4965, 0.6435, 0.2649], ["Hf", 0.3675, 0.0407, 0.8545], ["Ta", 0.5224, 0.1093, 0.3565], ["O", 0.6859, 0.1923, 0.9713], ["Hf", 0.3628, 0.5587, 0.6557], ["O", 0.7445, 0.1235, 0.7215], ["Hf", 0.0469, 0.9198, 0.5373], ["Hf", 0.2237, 0.745, 0.8058], ["O", 0.4294, 0.0764, 0.528], ["O", 0.541, 0.2053, 0.1892], ["Ta", 0.3213, 0.0816, 0.1343], ["Hf", 0.1022, 0.2385, 0.6543], ["O", 0.2277, 0.5827, 0.5007], ["Hf", 0.7165, 0.9239, 0.4287], ["Hf", 0.5992, 0.4078, 0.4507], ["Hf", 0.8383, 0.1303, 0.5483], ["O", 0.7808, 0.7513, 0.4403], ["O", 0.1822, 0.5877, 0.7406], ["O", 0.7996, 0.2946, 0.1769], ["O", 0.0227, 0.4225, 0.0228], ["Hf", 0.6389, 0.3299, 0.0835], ["O", 0.9436, 0.5244, 0.2058], ["O", 0.4567, 0.5327, 0.4847], ["Ta", 0.3006, 0.451, 0.0792], ["O", 0.2209, 0.1141, 0.9732], ["O", 0.5104, 0.937, 0.3917], ["O", 0.7577, 0.6842, 0.2206], ["O", 0.2969, 0.4662, 0.2682], ["Hf", 0.5471, 0.5619, 0.894], ["O", 0.9534, 0.5354, 0.4489], ["O", 0.7597, 0.9169, 0.0679], ["O", 0.7875, 0.9426, 0.6063], ["O", 0.5696, 0.3793, 0.8887], ["O", 0.024, 0.2062, 0.1014], ["O", 0.0173, 0.0727, 0.6295], ["O", 0.5918, 0.8415, 0.5764], ["O", 0.374, 0.6101, 0.8618], ["O", 0.67, 0.0268, 0.2633], ["O", 0.6333, 0.4378, 0.265], ["O", 0.9593, 0.2714, 0.5386], ["O", 0.6582, 0.1075, 0.4741], ["O", 0.3329, 0.1237, 0.3054]]}, "run_times": ["r²SCAN and HSE06 on the channel's crystal in our DFT code (4 atoms): 11 s on 16 vCPUs (Intel Xeon).", "melt, quench and vibrations of the glass with PET-MAD, 6 runs (96 atoms): 2,324 to 2,488 s each on 4 vCPUs (AMD EPYC).", "r²SCAN relaxation of the glass in our DFT code, 6 runs (96 atoms): 133 to 468 s each on 16 vCPUs (AMD EPYC, Intel Xeon).", "levels of the glass in our DFT code, once with HSE06 and twice with dielectric-dependent PBE0, 6 runs (96 atoms): 323 to 641 s each on 16 vCPUs (AMD EPYC, Intel Xeon).", "melt and quench of the insulator on the channel with PET-MAD, 10 runs (273 atoms): 571 to 1,569 s each on 16 vCPUs (AMD EPYC, Intel Xeon).", "r²SCAN relaxation of the stack in our DFT code, 10 runs (363 atoms): 396 to 597 s each on 16 vCPUs (AMD EPYC, Intel Xeon)."]}